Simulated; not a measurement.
{"title": "A matched pair for the selective deposition of Mo: Mo(CO)₆, with hexyne as the inhibitor, on Mo(110) and on Si₃N₄", "precursor": "Mo(CO)₆ [hexacarbonylmolybdenum]", "inhibitor": "hexyne [3-hexyne]", "co-reactant": "H₂ [hydrogen]", "series": ["Selective deposition: each precursor, after hexyne [3-hexyne], on two surfaces. The first is bare Mo(110), and the second is amorphous Si₃N₄ with 4.3 NH₂ and 4.3 NH per nm²", "Selective deposition: Mo(CO)₆ [hexacarbonylmolybdenum], after each inhibitor, on two surfaces. The first is bare Mo(110), and the second is amorphous Si₃N₄ with 4.3 NH₂ and 4.3 NH per nm²"], "method": "Plane-wave PAW DFT, on periodic slabs. Learned potentials quenched any glass and proposed the poses and paths, and r²SCAN+rVV10 refined the lowest, so it gives the structures, bond lengths and charges. The other functionals' energies are single points on those structures, with hybrids only where the slab has a gap. A lower pose or path may exist, and only a few sorts of first reaction were searched. On a layer those were up to three sorts at what is left of the surface, and one attack on the inhibitor.", "known_errors": "Such calculations failed our test of whether they predict a measured selectivity. A kinetic rule, which we fixed beforehand, turned their energies into a call of growth on one surface, on the other, or with no selectivity. It was right for 22 of 50 published cases (44%), where always saying “no selectivity” is right for 25. Of the 25 selective cases it got 6 and had 3 backwards, and it called 9 of the other 25 selective. Where all the functionals agreed it was right for 19 of 38. On 24 further cases it got 11, as does that same guess. This tests the slabs, the energies and that rule together, and says nothing of any one energy's accuracy. The simpler comparisons of rates that are given here weren't tested themselves, and neither they nor the methods' agreement should be read as a forecast of whether or where a film grows. Each surface is one small, ideal patch, which is taken to stay as it is. A rate is that of the most reactive site that was found, however scarce, so a face with few such sites can seem as reactive as one with many. Steps, grain boundaries, dirt, later reactions, the precursor's decomposition in the gas and the growth of nuclei are left out, so a ratio of first steps' rates isn't a film's selectivity. This method's transition states missed our check against measurements: r²SCAN+rVV10 put 18 of 19, mostly of small molecules on silicon and metals, lower against the gas than experiments do, and was off by 0.38 eV on average (76% of their mean size, or 3.7 decades in a rate at 250 °C), and rev-vdW-DF2 by 0.30 eV (59%). A second check judged r²SCAN+rVV10's mean errors by pass marks that we fixed beforehand. Its measurements are mostly of small molecules, and its desorptions mostly of weakly bound ones, near 200 K. The 55 free-energy barriers to desorption from metals were 22% off, mostly too high, which passes, but is no better than guessing one value for all (rev-vdW-DF2 was 30% off, mostly too low, and misses). Without Au and Ag r²SCAN+rVV10's error is 32%, which would miss. The 31 on bare oxides and graphite were 18% off, which passes (rev-vdW-DF2 was 29% off, and misses). The 20 prefactors of desorption were 1.5 decades off, mostly too high, which only just passes, but is no better than guessing one value for all. The 16 free-energy barriers to a first reaction on metals were 26% off, mostly too low, which misses (rev-vdW-DF2 was 26% off, mostly too low, and misses). The 14 free-energy barriers to a layer's decomposition on metals were 51% off, mostly too high, which misses, and is no better than guessing one value for all (rev-vdW-DF2 was 50% off, and misses). The worst was four times too high, in a perfect layer that left its fragments no free site, and 3 more layers gave no value. The 10 chances that a precursor reacts at a collision were 4.2 decades off, too high in 8, which misses, and is no better than guessing one value for all (rev-vdW-DF2 was 4.0 decades off, too high in 8, and misses). About half of those references are our estimates from the dose that saturates a face, whereas the calculation is for its best site. The 12 chances that H₂ or CH₄ reacts at a collision with a metal were 1.6 decades off, too high in 12, which passes (rev-vdW-DF2 was 1.0 decades off, too high in 10, and passes). The 43 full layers' densities were 27% off, which misses. On metals the outcome was right for 42 of 43 molecules that react on heating, and 18 of 27 that leave whole, which misses. Another 5 of its slowest cases hadn't ended. No rate was checked for a precursor of Mo, Ru or Hf, on a native oxide, or for any precursor on a layer. The Si₃N₄ slab isn't in its lowest form. The values here count from the slab as it was prepared, unless they say otherwise.", "definitions": "Energies are electronic ones, in eV, with no zero-point term. A binding energy, a top and a reaction energy count from the surface and the molecule apart, and are negative where they lie lower. A reaction's top is its highest saddle, or what stands in for one, and its products may lie higher still. Its barrier is that top above the whole molecule's bound state, as it's given. No barrier was searched between that state and the gas or a path's start, so the desorption barrier is taken as the binding's size. A reaction's values are those of the site where its path was followed, and its product may lie lower at another. A table of the fastest reaction's rates takes each method's own fastest at each temperature. But on a layer each reaction's way in from the gas was followed too, and gives the top where it's the harder step. A layer's loss counts from the intact layer, with any co-reactant apart. It's that of one of the better-held molecules, so a weaker one may go sooner, and the last ones later. A method that has no value for it is given r²SCAN+rVV10's in the fates. Those and the uptakes are a freshly dosed layer's, before any co-reactant. A star marks what is bound to the surface, and ·H a molecule or ligand that has taken up a hydrogen.", "rates": {"about": "Rates are by transition-state theory, from each named method's energies on r²SCAN+rVV10's structures, with a value for each temperature. The spread is the range of the methods' logarithms. rev-vdW-DF2 and optB88-vdW are close kin, so their agreement shows little. Gases are ideal, with their translation, rigid rotation, symmetry number and spin. Calculated vibrations are r²SCAN+rVV10's harmonic ones, of the whole molecule and of the surface's light atoms that it engages. A small imaginary one counts as real, and any under 50 cm⁻¹ is raised to that. Estimated vibrations come from a rule of ours, which turns a gas's rigid motions into soft vibrations and is fitted to calculated ones, so their prefactors are only typical ones. On 919 calculated states, most of them outside that fit, it misses the free energy's thermal part by 12% on average (about 13-fold in a rate at 280 °C), and by far more with bulky ligands, so it's shifted to match a like calculated state where there is one. For a bulky precursor that is bonded or reacting on an insulator's layer, that shift instead comes from fits of ours to how tightly its structure is held, made on about 4,000 calculated states. With each face left out in turn, they miss those states' thermal part by 5% on average (about threefold in a rate at 250 °C). They're less sure in the most crowded states, and at a top that is no saddle. On a conductor's layer the same fits are used, and are less sure, since they were made on insulators. They're corrected there by half of their mean miss on the clean face, for that precursor or else for others. Every site is taken to cover 0.2 nm², to match the calculated one, to ignore its neighbours and to trap each molecule that strikes it while it's empty. Desorption follows from that by detailed balance. “At once” marks a constant over kT/h, about 10¹³ s⁻¹, where this theory fails and no spread is given. A reaction's rate is how fast an unreacted site is converted for good, if that were its only reaction. A product can fall back until its by-product leaves, or until a further step uses it up, which is assumed to take a second. Only the time that a site spends unreacted is counted, so a rate can exceed that step's. A layer's group that leaves as a molecule counts as lost only once it's in the gas. An H atom that splits off an arriving molecule on a metal is assumed not to return. The rate includes the wait for a molecule, so it can't exceed the collisions, and methods that all reach that limit may still differ on the barrier. Tunnelling, other conformers and a weakly bound molecule's free gliding are left out, so the spread isn't the whole error. These are single steps on an ideal face, and not rates of growth.", "celsius": [150, 250, 350], "pressures_Pa": {"precursor": 10, "inhibitor": 100, "co-reactant": 100}}, "surfaces": {"Mo(110)": {"is": "bare Mo(110)", "work_function_eV": {"r²SCAN+rVV10": 4.74}}, "Si₃N₄": {"is": "amorphous Si₃N₄ with 4.3 NH₂ and 4.3 NH per nm²", "note": "This is one patch of 1.2 nm² of one glass, whose sites differ from each other and from other patches'. Its top has tetrahedra that share an edge, which may be unusually reactive.", "slab's_band_edges_from_the_vacuum_eV": {"r²SCAN+rVV10": {"highest_filled": -4.53, "lowest_empty": -0.76}, "HSE06-D3(BJ)": {"highest_filled": -5.15, "lowest_empty": -0.75}}}}, "precursor_on_the_clean_surfaces": {"Mo(110)": {"cell": "1.12 nm², 64 atoms before the gas, 3×3 k-points and 540 eV", "doubts": ["Some of these results are doubtful; see the notes after them."], "whole_molecule": {"held_by": "9 bonds between its C and the face's Mo, 4 bonds between its Mo and the face's Mo and 5 bonds between its O and the face's Mo", "shortest_distances_Å": {"its C to the face's Mo": 2.02, "its Mo to the face's Mo": 2.69, "its O to the face's Mo": 2.12}, "its_most_stretched_bond": "Mo–C, by 22%", "bader_charge_of_the_bound_molecule_e": -3.18, "binding_energy_eV": {"r²SCAN+rVV10": -5.35, "rev-vdW-DF2": -4.77, "optB88-vdW": -4.51, "spread": "0.84 eV (16%)"}, "vibrations": "calculated", "desorption": {"log10_prefactor_per_second_at_250_C": 20.0, "log10_rate_constant_per_second": {"r²SCAN+rVV10": [-44.3, -32.0, -23.7], "rev-vdW-DF2": [-37.4, -26.4, -19.0], "optB88-vdW": [-34.3, -23.9, -16.9], "spread": [10.0, 8.1, 6.8]}}}, "fastest_reaction_by_r²SCAN+rVV10_at_250_C": {"equation": "Mo(CO)₆ → Mo(CO)₅* + CO*", "doubts": ["Some of these results are doubtful; see the notes after them."], "sort": "scission of its Mo–CO bond", "bader_charge_of_the_gas's_atoms_at_its_end_e": -3.06, "reaction_energy_eV": {"r²SCAN+rVV10": -5.92, "rev-vdW-DF2": -5.3, "optB88-vdW": -5.03, "spread": "0.89 eV (15%)"}, "vibrations": "calculated", "log10_prefactor_per_second_at_250_C": 12.5, "notes_on_the_results": {"doubts": ["One of its bonds parts where no saddle was located, so its saddle is that of another stage.", "Its reaction energy is that of a lower form of the product, to which no way was calculated."]}}, "notes_on_the_results": {"doubts": ["The bound molecule has a bond far longer than in the gas (Mo–C, by 22%), so it's only loosely called whole."]}}, "Si₃N₄": {"whole_molecule": {"held_by": "1 hydrogen bond between its O and the face's H", "shortest_distances_Å": {"its O to the face's H": 2.25}, "bader_charge_of_the_bound_molecule_e": -0.04, "binding_energy_eV": {"rev-vdW-DF2": -0.41, "optB88-vdW": -0.62, "HSE06-D3(BJ)": -0.67, "ωB97M-V": -0.6}, "vibrations": "calculated", "desorption": {"log10_prefactor_per_second_at_250_C": 16.8, "log10_rate_constant_per_second": {"r²SCAN+rVV10": [11.6, 12.6, "at once"], "rev-vdW-DF2": ["at once", "at once", "at once"], "optB88-vdW": [10.7, 11.9, 12.7], "HSE06-D3(BJ)": [10.1, 11.4, 12.3], "ωB97M-V": [10.9, 12.1, 12.8]}}}, "fastest_reaction_by_r²SCAN+rVV10_at_250_C": {"equation": "Mo(CO)₆ → Mo(CO)₅* + CO", "sort": "loss of its CO to the gas", "lengths_at_its_top_Å": {"Mo–C, parting": 2.66, "Mo–N, forming": 2.89}, "reaction_energy_with_the_by_product_in_the_gas_eV": {"r²SCAN+rVV10": -0.04, "rev-vdW-DF2": 0.04, "optB88-vdW": -0.15, "HSE06-D3(BJ)": -0.2, "ωB97M-V": -0.19, "spread": "0.24 eV"}, "desorption_barrier_of_the_by_product_eV": {"r²SCAN+rVV10": 0.32, "rev-vdW-DF2": 0.29, "optB88-vdW": 0.37, "HSE06-D3(BJ)": 0.35, "ωB97M-V": 0.32, "spread": "0.08 eV (25%)"}, "vibrations": "calculated", "log10_prefactor_per_second_at_250_C": 12.6}, "other_reactions": [{"equation": "Mo(CO)₆ → MoC₆O₆(NH₂)*, with what it took from the face in brackets", "doubts": ["Some of these results are doubtful; see the notes after them."], "r²SCAN+rVV10": {"reaction_energy_eV": -0.6}, "notes_on_the_results": {"doubts": ["Its reaction energy is that of a lower form of the product, to which no way was calculated."]}}]}}, "inhibitor_on_the_clean_surfaces": {"Mo(110)": {"cell": "1.12 nm², 64 atoms before the gas, 3×3 k-points and 510 eV", "whole_molecule": {"held_by": "6 bonds between its C and the face's Mo", "shortest_distances_Å": {"its C to the face's Mo": 2.14}, "its_most_stretched_bond": "C–C, by 17%", "bader_charge_of_the_bound_molecule_e": -1.14, "binding_energy_eV": {"r²SCAN+rVV10": -4.51, "rev-vdW-DF2": -4.14, "optB88-vdW": -4.0, "spread": "0.51 eV (11%)"}, "vibrations": "calculated", "desorption": {"log10_prefactor_per_second_at_250_C": 18.9, "log10_rate_constant_per_second": {"r²SCAN+rVV10": [-34.8, -24.5, -17.6], "rev-vdW-DF2": [-30.3, -20.9, -14.5], "optB88-vdW": [-28.7, -19.6, -13.4], "spread": [6.1, 4.9, 4.2]}}}, "fastest_reaction_by_r²SCAN+rVV10_at_250_C": {"equation": "hexyne → C₆H₉* + H*, by C–H scission", "doubts": ["Some of these results are doubtful; see the notes after them."], "sort": "scission of one of its C–H bonds", "lengths_at_its_top_Å": {"C–H, parting": 1.64}, "bader_charge_of_the_gas's_atoms_at_its_end_e": -1.77, "reaction_energy_eV": {"r²SCAN+rVV10": -4.54, "rev-vdW-DF2": -4.16, "optB88-vdW": -4.0, "spread": "0.54 eV (12%)"}, "vibrations": "calculated", "log10_prefactor_per_second_at_250_C": 13.2, "notes_on_the_results": {"doubts": ["By r²SCAN+rVV10 at 250 °C its H could return within a second, so its rate holds only if that H is carried off.", "Its reaction energy is that of a lower form of the product, to which no way was calculated."]}}}, "Si₃N₄": {"whole_molecule": {"held_by": "no bond or hydrogen bond, going by distances", "shortest_distances_Å": {"its C to the face's H": 2.4}, "bader_charge_of_the_bound_molecule_e": 0.0, "binding_energy_eV": {"r²SCAN+rVV10": -0.74, "rev-vdW-DF2": -0.69, "optB88-vdW": -0.89, "HSE06-D3(BJ)": -0.83, "ωB97M-V": -0.82, "spread": "0.20 eV (27%)"}, "vibrations": "calculated", "desorption": {"log10_prefactor_per_second_at_250_C": 16.9, "log10_rate_constant_per_second": {"r²SCAN+rVV10": [9.3, 10.7, 11.7], "rev-vdW-DF2": [9.9, 12.1], "optB88-vdW": [7.5, 9.3, 10.5], "HSE06-D3(BJ)": [8.3, 9.9, 11.0], "ωB97M-V": [8.4, 10.0, 11.1]}}}, "fastest_reaction_by_r²SCAN+rVV10_at_250_C": {"equation": "N–H* + hexyne → N–(hexyne·H)*", "doubts": ["Some of these results are doubtful; see the notes after them."], "sort": "addition of the face's N–H across its C≡C bond", "lengths_at_its_top_Å": {"N–H, parting": 1.05, "H–C, forming": 1.93, "C–N, forming": 1.87}, "bader_charge_of_the_gas's_atoms_at_its_end_e": 0.39, "reaction_energy_eV": {"r²SCAN+rVV10": -1.73, "rev-vdW-DF2": -1.67, "optB88-vdW": -1.76, "HSE06-D3(BJ)": -1.84, "ωB97M-V": -1.67, "spread": "0.17 eV (10%)"}, "vibrations": "calculated", "log10_prefactor_per_second_at_250_C": 11.1, "notes_on_the_results": {"doubts": ["Its reaction energy is that of a lower form of the product, to which no way was calculated."]}}, "other_reactions": [{"equation": "hexyne → C₆H₁₀*, with new covalent bonds", "doubts": ["Some of these results are doubtful; see the notes after them."], "r²SCAN+rVV10": {"reaction_energy_eV": -1.77}, "notes_on_the_results": {"doubts": ["Bonds changed as its surface was relaxed, so that may differ from its description.", "Its reaction energy is that of a lower form of the product, to which no way was calculated."]}}]}}, "inhibitor_layers": {"Mo(110)": {"form": "a layer of C₆H₉ from hexyne, held by C–Mo bonds (hexyne → C₆H₉* + ½ H₂)", "molecules_in_the_cell": 5, "molecules_per_nm2": 3.3, "height_Å": 4.7, "bonds_to_the_face": {"C–Mo": {"mean_Å": 2.26}}, "share_of_the_face_hidden_from_above": 0.96, "widest_opening_from_above_Å": 0.9, "widest_opening_with_one_missing_Å": 2.6, "energy_of_adding_the_first_eV": {"r²SCAN+rVV10": -3.76, "rev-vdW-DF2": -3.53, "optB88-vdW": -3.39, "spread": "0.37 eV (10%)"}, "loss_by_H₂": {"equation": "C₆H₉* + H₂ → hexyne + H*", "doubts": ["Some of these results are doubtful; see the notes after them."], "note": "In r²SCAN+rVV10 its top is crossed far faster than this, and the rate is set by the escape of what leaves.", "reaction_energy_with_the_by_product_adsorbed_eV": {"r²SCAN+rVV10": -1.22, "rev-vdW-DF2": -1.0, "optB88-vdW": -1.0, "spread": "0.22 eV (18%)"}, "reaction_energy_with_the_by_product_in_the_gas_eV": {"r²SCAN+rVV10": 1.8, "rev-vdW-DF2": 1.67, "optB88-vdW": 1.59, "spread": "0.21 eV (12%)"}, "vibrations": "calculated", "log10_rate_per_molecule_per_second": {"r²SCAN+rVV10": [-17.2, -10.0, -5.6], "rev-vdW-DF2": [-13.1, -4.3], "optB88-vdW": [-11.5, -6.4]}, "notes_on_the_results": {"doubts": ["One of its bonds parts where no saddle was located, so its saddle is that of another stage.", "Its saddle is very loose, or another motion's.", "The layer is crowded, in that its weakest molecule gains 1.1 eV less than a lone one in r²SCAN+rVV10. Any one molecule's loss can relieve that, so a fast loss may only thin the layer."]}}}, "Si₃N₄": {"no_layer": "No layer was built, since by r²SCAN+rVV10 the whole molecule leaves within a second even at 100 °C, and no reaction that was found would leave a lasting product within an hour at 1 kPa and up to 400 °C."}}, "precursor_on_a_full_layer": {"Mo(110)": {"cell": "1.54 nm², with 163 atoms in the slab and its layer, 2×2 k-points and a cutoff of 540 eV", "not_searched": ["No attack on the inhibitor was searched, since none of the usual sorts suits it and this precursor."], "whole_molecule": {"held_by": "no bond or hydrogen bond, going by distances", "shortest_distances_Å": {"its C to an inhibitor's H": 2.64}, "height_of_its_Mo_above_the_undisturbed_layer's_highest_heavy_atom_Å": 3.3, "bader_charge_of_the_bound_molecule_e": -0.03, "binding_energy_eV": {"r²SCAN+rVV10": -0.48, "rev-vdW-DF2": -0.39, "optB88-vdW": -0.58, "spread": "0.19 eV (40%)"}, "vibrations": "estimated", "desorption": {"log10_prefactor_per_second_at_250_C": 16.4, "log10_rate_constant_per_second": {"r²SCAN+rVV10": [12.0, 12.9, "at once"], "rev-vdW-DF2": ["at once", "at once", "at once"], "optB88-vdW": [10.8, 11.9, 12.6]}}}, "fastest_reaction_by_r²SCAN+rVV10_at_250_C": {"equation": "Mo(CO)₆ → Mo(CO)₅* + CO*", "doubts": ["Some of these results are doubtful; see the notes after them."], "sort": "scission of its Mo–CO bond", "lengths_at_its_top_Å": {"Mo–C, parting": 2.6}, "reaction_energy_eV": {"r²SCAN+rVV10": -0.82, "rev-vdW-DF2": -0.56, "optB88-vdW": -0.78, "spread": "0.26 eV (32%)"}, "vibrations": "estimated", "log10_prefactor_per_second_at_250_C": 9.8, "notes_on_the_results": {"doubts": ["Its saddle wasn't followed down to the reactants and the products."]}}}}, "precursor_on_a_layer_with_one_molecule_missing": {"Mo(110)": {"cell": "1.54 nm², with 148 atoms in the slab and its layer, 2×2 k-points and a cutoff of 540 eV", "not_searched": ["No attack on the inhibitor was searched, since none of the usual sorts suits it and this precursor."], "whole_molecule": {"held_by": "bonding of its O to the face's Mo", "shortest_distances_Å": {"its O to the face's Mo": 2.4}, "height_of_its_Mo_above_the_undisturbed_layer's_highest_heavy_atom_Å": 1.9, "bader_charge_of_the_bound_molecule_e": -0.18, "binding_energy_eV": {"r²SCAN+rVV10": -0.52, "rev-vdW-DF2": -0.34, "optB88-vdW": -0.59, "spread": "0.25 eV (48%)"}, "vibrations": "estimated", "desorption": {"log10_prefactor_per_second_at_250_C": 17.0, "log10_rate_constant_per_second": {"r²SCAN+rVV10": [11.1, 12.2, 13.0], "rev-vdW-DF2": ["at once", "at once", "at once"], "optB88-vdW": [10.3, 11.6, 12.5]}}}}}, "comparison": {"about": "These are calculated steps on ideal slabs, and no forecast of whether or where a film grows, even where the methods agree. A rule that we built on such steps called 22 of 50 published cases of selective deposition rightly (44%), where always saying “no selectivity” gets 25. What follows comes from the same states as the rates above. The precursor's uptake is how often an empty site gains it for at least a second. Where the bound molecule stays that long, every collision is assumed to count, less any that a calculated saddle before that state turns back. Otherwise it's the collisions times the chance of its likeliest reaction that leaves its central atom there. It has a range where a product can fall back or carry that atom off, or where the whole molecule, if it ignored its neighbours, would fill most sites but leaves within a second, as the further step that uses that state up takes a second or no time. Where r²SCAN+rVV10 has a by-product leave within that second, its calculated exit is the further step, and gives no range. By our own criterion the inhibitor stays where a lone molecule takes the layer's form within 100 s at 100 Pa, and then can't return to the gas within a second. A form that loses an H to a metal, or an acidic one to a bare metallic nitride's N or a metal's adsorbed O (whose hop to the metal is assumed), stays instead unless it's over 0.2 eV uphill in free energy, with that H adsorbed or gone as H₂ at 0.1 Pa, and always where we lack the H's energy. The layer is then taken to be complete, unless heat removes one of its molecules, or takes one over the top of a scission on a metal (other than a β hydrogen's), within a second, which may only thin it, and the precursor then has no rate. Nor has it where a form that wouldn't last crosses such a top, or loses one of two fragments other than H, sooner than it returns to the gas. Otherwise, where no form stays the surface is taken to be clean, though a few molecules may still break there, and where only another form does, whose layer wasn't calculated, the precursor has no rate. A layer is full by our own cut-off on what a further molecule gains, and a missing molecule's site is as it was before the inhibitor came. Further bonds, cross-links and reactions of a molecule's leftover ligands are left out, and only a few sorts of loss were searched. A form that has given off a by-product is assumed not to return, though on a hydroxylated oxide it might, by taking a neighbouring OH's proton.", "the_inhibitor's_fate": {"Mo(110)": {"note": "These leave out its decomposition, which has no calculated rate.", "r²SCAN+rVV10": ["stays unless it decomposes", "stays unless it decomposes", "stays unless it decomposes"], "rev-vdW-DF2": ["stays unless it decomposes", "stays unless it decomposes", "stays unless it decomposes"], "optB88-vdW": ["stays unless it decomposes", "stays unless it decomposes", "stays unless it decomposes"]}, "Si₃N₄": {"r²SCAN+rVV10": ["reacts too slowly to stay", "reacts too slowly to stay", "reacts too slowly to stay"], "rev-vdW-DF2": ["reacts too slowly to stay", "reacts too slowly to stay", "reacts too slowly to stay"], "optB88-vdW": ["reacts too slowly to stay", "reacts too slowly to stay", "reacts too slowly to stay"], "HSE06-D3(BJ)": ["reacts too slowly to stay", "reacts too slowly to stay", "reacts too slowly to stay"], "ωB97M-V": ["reacts too slowly to stay", "reacts too slowly to stay", "reacts too slowly to stay"]}}, "log10_of_the_precursor's_uptake_on_Mo(110)_over_that_on_Si₃N₄": {"without the inhibitor": {"r²SCAN+rVV10": [11.8, 10.3, 9.3], "rev-vdW-DF2": [13.2, 11.5, 10.3], "optB88-vdW": [10.4, 9.2, 8.4], "spread": [2.8, 2.3, 1.9]}}, "at_250_C": {"the inhibitor": "By r²SCAN+rVV10, on Mo(110) the inhibitor stays unless it decomposes, and on Si₃N₄ it reacts too slowly to stay. On Mo(110) one more molecule would still lower the free energy, by about 0.7 eV, so a real layer may be denser, and may block better. On Mo(110) no rate is given for the layer's loss by heat. The film's own surface is like Mo(110), so in this model further doses of the inhibitor would fare on the film as they do there.", "without the inhibitor": "By r²SCAN+rVV10, on Mo(110) the precursor binds by 5.4 eV and stays, and is assumed to be taken up at every collision, which is an upper limit, as any barrier on its way in is left out. On Mo(110) its bound state already has a bond far longer than in the gas, and so is partly reacted. On Si₃N₄ the precursor is taken up by reacting (Mo(CO)₆ → Mo(CO)₅* + CO), at about 10^-6 s⁻¹. Its calculated uptake is at least tenfold faster on Mo(110) by all 3 methods."}}, "run_times": {"about": "Measured hours of all the calculations that this pair draws on, most of which other records share. A card is a GPU.", "programs": ["dft", "dft", "PET-MAD-S 1.6.0", "simple-dftd3 1.7"], "r²SCAN+rVV10": {"core_hours": 786.58, "card_hours": 0.27}, "rev-vdW-DF2": {"core_hours": 128.98}, "optB88-vdW": {"core_hours": 128.87}, "HSE06-D3(BJ)": {"core_hours": 1.06, "card_hours": 0.09}, "ωB97M-V": {"core_hours": 1.76, "card_hours": 0.16}, "searches, and other runs": {"core_hours": 312.16, "card_hours": 0.15}}}